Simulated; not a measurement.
{"formula": "CaRh5P2", "space_group": "Immm", "property": "optical response and colour of a metal", "method": {"name": "r²SCAN", "program": "dft", "known_error": "In our tests on 21 metals, its reflectance near 633 nm missed the measured one by 4 percentage points in the median, but by 19 to 28 in copper, TiN and AuAl₂, and in an earlier test by 38 in VN."}, "notes": ["The spectrum is that of independent particles, without local fields or spin–orbit coupling. The free electrons' damping isn't calculated, but taken as 0.1 eV. The transitions between bands are smeared by 0.1 eV, and their lifetimes, which would smooth peaks and dips, are left out.", "A reflectance is a flat surface's at normal incidence, and the colour is that of its mirror reflection in daylight. They and ε are means over polarisations. The film is free-standing and has that mean ε, and the sunlight is AM1.5G. The sphere is far smaller than the wavelength, and a value for a range is a mean over photon energy.", "The lowest plasmon is taken as the first energy at which ε₁ rises through zero with an ε₂ under 2, or under 5 if that zero is sharp. The strongest peak of energy loss can lie far higher. Over 8 eV ε₁ often grazes zero, so the plasmon can be many eV wide, and another zero could have counted. Its energy hasn't been tested against measurement."], "values": {"unscreened_plasma_energy_of_free_electrons_eV": 3.73, "least_unscreened_plasma_energy_over_polarisations_eV": 3.04, "polarisation_of_plasmon_and_onset": "along b", "lowest_plasmon_eV": 19.85, "interband_onset_eV": null, "reflectance_percent": {"450 nm": 55, "550 nm": 55, "633 nm": 59, "650 nm": 60}, "permittivity_at_633_nm": {"ε1": -4.7, "ε2": 21}, "interband_ε2": {"0.5 eV": 56, "0.75 eV": 45, "1 eV": 44, "1.25 eV": 37, "1.5 eV": 30, "2 eV": 20, "3 eV": 12, "5 eV": 6.0}, "plasmonic_quality_−ε1/ε2_at_633_nm": 0.22, "colour_CIELAB": {"L*": 79, "a*": 3, "b*": 1, "C*": 3}, "sunlight_absorbed_by_an_opaque_piece_percent": 40, "daylight_through_a_10_nm_film_percent": 24, "width_of_hyperbolic_range_eV": 0.0, "absorption_of_a_small_sphere_in_water_um2_per_um3": {"400 to 700 nm": 16, "700 to 1350 nm": 4.5}, "mean_interband_ε2_from_800_to_2500_nm": 42}, "structure": {"cell": {"a": 3.868, "b": 6.691, "c": 9.463}, "sites": [["Ca", "2a", 0, 0, 0], ["Rh", "2d", 0.5, 0, 0.5], ["Rh", "8l", 0, 0.2008, 0.3481], ["P", "4j", 0.5, 0, 0.2611]], "relaxed_in": "r²SCAN", "starting_structure": "a calculated one from the Alexandria database"}, "ground_state": {"method": "r²SCAN", "program": "dft", "energy_above_hull_meV_per_atom": 7, "magnetic_order": "none"}, "notes_on_the_results": {"notes": ["The free electrons' plasma energy is 3.73 eV (4.0 along a, 4.1 along b and 3.0 along c). The plasmon is given for light polarised along b, where the crystal conducts best. That polarisation's ε₁ first rises through zero at 0.51 eV, but with an ε₂ of 58 that is too damped to count as a plasmon. The lowest zero that is sharp, or has little loss, is the plasmon at 19.85 eV.", "For light polarised along b, the ε₂ of the transitions between bands is already over 1 at 0.3 eV, the lowest energy that is looked at, so no onset is given. A clear window, in which it stays under 1 just above the plasmon, is looked for only where the plasmon lies under 5 eV.", "At 633 nm, by axis, ε is −1.8 + 20i along a, −11 + 21i along b and −1.5 + 22i along c. Depending on the polarisation, it reflects 56% along a, 66% along b and 56% along c, a contrast of 10 points.", "The absorption of a small sphere of it in water has no strong, clear peak between 0.5 and 5 eV, but rises to 70 μm² per μm³ by 5 eV. The sphere's plasmon needs ε₁ near −3.5 and a small ε₂.", "From 5.72 eV to 7.05 eV, ε₁ is negative for one polarisation and positive for another, and that is the widest of several such stretches. But to count as hyperbolic it has to be larger in size than ε₂ in both, and no such range is 0.05 eV wide. Within that stretch it comes nearest at 6.08 eV, where ε is −0.89 + 5.2i along a, 0.02 + 7.4i along b and 1.1 + 4.9i along c."]}, "run_times": {"this_property": ["r²SCAN single point with independent-particle optics (8 atoms, 540 k-points, 68 empty bands): 33 min on 4 vCPUs (AMD EPYC)."]}}